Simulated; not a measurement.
{"film": "hydrogenated amorphous silicon, with 10% H", "guest": "K", "method": "Plane-wave PAW DFT in our DFT code, at Γ, in fixed periodic cells with one added atom of the guest. Many starts were proposed by a learned potential, and r²SCAN found every structure here, with a cutoff of 330 eV, coarse grids and a held total spin. Energies are single points at those structures, with a free spin and the program's search for lower electronic states, in r²SCAN, r²SCAN+rVV10 and PBEsol at 570 eV, and in HSE06 and DD-PBE0 at 510 eV. (The cutoffs are smooth, and the program's warnings quote their upper ends, 10% higher.) Another method may prefer another site, spin or path than r²SCAN's. DD-PBE0 is PBE0 with 1/ε∞ of exact exchange, here 0.09. A full shell with a wide gap was tested for a magnetic state only in r²SCAN. There is no spin–orbit coupling, and no thermal or zero-point term. A cell's highest filled and lowest empty Kohn–Sham levels are given where they lie at the guest, shifted for its images, which can put them outside the gap.", "cells": "The film is modelled by 6 periodic cells, with no surface, which were chosen from 20 for a low energy, a wide gap and few dangling bonds. First learned NEP potentials quenched them from the melt at a median rate of about 20 K/ps and a chosen density, with springs against gas molecules, and the learned PET-MAD-S 1.6 annealed those. r²SCAN, in an earlier build of our DFT code, then aged each by keeping whichever of over 100 local disturbances lowered it, and r²SCAN+rVV10 relaxed it to zero stress. This record uses 3 of them.", "check_against_measurements": "We found no measured energy of solution or charge level to check these against. Ten ions' bonds in silica, two silicate glasses and As₂Se₃ were a mean of 3.7% from those in X-ray absorption, and mostly too long, which missed our mark of 3%. The measured ions have compensating charges nearby, which these lack, and six are in a glass of another composition.", "known_errors": "Cells scatter by a median 0.14 eV, and in 10 trials another seed's first search moved the stablest energy by a mean of 0.15 eV (each about 6% of a typical one), and at worst by 0.65 eV. In cells four times as large, 9 energies at charge +1 moved by a mean of 0.02 eV (about 1%), 16 at +2 by 0.10 eV (2%), and 10 at higher charges by 0.25 eV (5%), and at worst by 0.53 eV. About a tenth of charged sites have a potential that is centred away from the guest, and can be further off. VASP's r²SCAN, at the same structures, differed from 21 energies of solution by a mean of 0.04 eV (1.5%). A search twice as hard found a site over 0.1 eV lower for 16 of 81 charges, and ended that much higher for 3. Real films have rarer and deeper sites, and other defects, than a few small cells do, and their density may differ.", "film_alone": {"atoms_in_a_cell": {"H": 12, "Si": 108}, "density_g_per_cm3": 2.16, "r²SCAN_permittivity_at_Γ_as_a_median_of_three_cells": {"static": 11.52, "optical": 11.04}, "gap_at_Γ_eV": {"r²SCAN": 1.27, "r²SCAN+rVV10": 1.26, "PBEsol": 1.04, "HSE06": 1.65, "DD-PBE0": 1.51}}, "definitions": "An energy of solution is that of moving one atom from its own crystal (bcc K, relaxed in each semilocal method on a dense mesh), or from the vacuum, to the lowest site found in a cell. Any electrons go to or from the middle of that method's gap. A real contact sets another Fermi level, and each eV higher adds the charge × 1 eV, so a negative energy needn't mean that the metal dissolves. A charge is the whole cell's, and needn't be the guest's oxidation state. Its images are corrected by Kumagai and Oba's scheme. Charges from 0 to +1 were tried. A learned potential relaxed over 100 starts in a cell, in its voids and its bonds, and at each charge r²SCAN relaxed the lowest few and some others. The guest replaces no atom, so a slow reaction with the film could end lower. A charge has values only if r²SCAN leaves no loose electron, hole or spin in the film in at least half of the cells, though the film's own bonds may take up or give a pair of electrons. A level under 0 or over the gap lies in a band. Two of the film's atoms count as bonded up to 0.33 Å over their covalent radii's sum, unless both are Si, Ge, B or P and they share two or more N, O or C neighbours. A bond is listed as broken or made only if their distance also changes by over 0.5 Å, and a metal's contacts with metals, Si or Ge aren't listed.", "stablest_charge_at_mid-gap": {"r²SCAN": "+1", "r²SCAN+rVV10": "+1", "PBEsol": "+1", "HSE06": "+1", "DD-PBE0": "+1"}, "its_mean_energy_of_solution_eV": {"from_its_crystal": {"r²SCAN": -1.43, "r²SCAN+rVV10": -1.61, "PBEsol": -1.25}, "from_the_free_atom": {"r²SCAN": -2.28, "r²SCAN+rVV10": -2.52, "PBEsol": -2.18, "HSE06": -2.06, "DD-PBE0": -1.96}}, "references'_moments_μB": {"the_free_atom": 1.0}, "methods_agree_on": {"the_sign_from_its_crystal": true, "the_sign_from_the_free_atom": true}, "by_charge": {"+1": {"mean_from_its_crystal_eV": {"r²SCAN": -1.43, "r²SCAN+rVV10": -1.61, "PBEsol": -1.25}, "mean_from_the_free_atom_eV": {"r²SCAN": -2.28, "r²SCAN+rVV10": -2.52, "PBEsol": -2.18, "HSE06": -2.06, "DD-PBE0": -1.96}, "r²SCAN_lowest_sites": {"cell 1": {"from_its_crystal_eV": -1.61, "charge_correction_in_that_eV": 0.19, "film's_bonds_changed": {"broken": {"Si–Si": 4}, "made": {"Si–Si": 4}}, "neighbours_Å": "H 2.50, H 2.54, H 2.55, H 2.59, H 2.78, H 2.90", "cell's_moment_μB": 0, "atoms_within_3.6_Å_of_the_guest_xyz": "H 1.45 0.16 2.03; H -1.18 2.13 -0.74; H 0.09 -1.64 -1.95; H -1.29 1.57 1.61; H 2.64 -0.81 -0.26; H 1.14 1.56 -2.17; Si 0.40 -3.05 -1.58; Si -2.68 2.27 -0.72"}, "cell 2": {"from_its_crystal_eV": -0.97, "charge_correction_in_that_eV": 0.18, "film's_bonds_changed": "none", "neighbours_Å": "H 2.42, H 2.47, Si 3.19, Si 3.23, Si 3.29, Si 3.31, Si 3.31, Si 3.33, Si 3.35", "cell's_moment_μB": 0, "atoms_within_3.6_Å_of_the_guest_xyz": "H 2.10 -0.81 -0.89; H 1.80 0.18 1.68; H 1.60 -2.48 0.25; H 2.25 2.04 0.17; Si 0.97 0.63 2.84; Si -0.32 -1.28 -2.90; Si -0.83 2.62 -1.69; Si 1.95 -1.35 -2.27; Si -2.79 -0.72 1.59; Si -0.92 -0.66 3.11; Si -1.49 2.89 0.62; Si -1.58 0.71 -2.85; Si -1.09 -2.89 -1.30; Si 0.55 -3.53 0.18"}, "cell 3": {"from_its_crystal_eV": -1.71, "charge_correction_in_that_eV": 0.19, "film's_bonds_changed": {"broken": {"Si–Si": 4}, "made": {"Si–Si": 4}}, "neighbours_Å": "H 2.47, H 2.49, H 2.70, H 2.78, H 2.89, H 2.91, Si 3.23, Si 3.65", "cell's_moment_μB": 0, "atoms_within_3.6_Å_of_the_guest_xyz": "H 0.38 -2.27 0.89; H -1.16 0.92 2.00; H -2.01 -0.85 1.58; H -1.25 -1.90 -1.60; H 0.60 -1.16 -2.58; H 0.29 2.85 -0.54; H -2.87 0.91 0.26; Si 2.85 1.08 -1.09; Si -0.99 3.01 -1.32; Si -2.72 -1.62 -1.44; Si -3.03 -1.67 0.85"}}}}, "charges_with_no_value": {"0": "In r²SCAN an electron lies in the film, away from the guest, in most or all of the cells."}, "doubts": ["Some of these results are doubtful; see the notes after them."], "notes_on_the_results": {"doubts": ["At charge +1 in cell 1, the film ends 0.83 eV lower in r²SCAN once the guest is taken out again, and that gain isn't counted.", "At charge +1 in cell 3, the film ends 1.07 eV lower in r²SCAN once the guest is taken out again, and that gain isn't counted.", "At charge +1, the cells' sites rank quite differently in PBEsol than in r²SCAN, so the mean there is probably too high, and its levels unsure."]}, "run_times": ["the guest's starting places, by geometry alone, 3 runs: 11 to 12 s each on 4 vCPUs (AMD EPYC).", "relaxations with a learned potential, and not DFT, 12 runs (121 atoms): 2 to 10 s each on one shared H100.", "relaxations at each charge, in r²SCAN at the searches' cutoff, in our DFT code, 3 runs (121 atoms): 1,119 to 1,965 s each on 8 vCPUs (AMD EPYC, Intel Xeon).", "single points in r²SCAN, then r²SCAN+rVV10, then PBEsol, with the search for lower states, in our DFT code, 6 runs (120 to 121 atoms): 88 to 189 s each on 8 vCPUs (AMD EPYC, Intel Xeon).", "single points in HSE06, then DD-PBE0, with the search for lower states, in our DFT code, 4 runs (120 to 121 atoms): 24 to 35 s each on one H200.", "relaxations at each charge, in r²SCAN at the searches' cutoff, in our DFT code: 1 s on 4 vCPUs (AMD EPYC 9755).", "relaxations of the film with the guest taken out, in r²SCAN at the searches' cutoff, in our DFT code, 3 runs (120 atoms): 159 to 1,206 s each on 4 vCPUs (AMD EPYC, AMD EPYC 9755, Intel Xeon).", "single points in r²SCAN, with the search for lower states, in our DFT code, 2 runs (120 atoms): 43 to 56 s each on 8 vCPUs (AMD EPYC, AMD EPYC 9755).", "single points in HSE06, then DD-PBE0, with the search for lower states, in our DFT code, 2 runs (121 atoms): 26 to 40 s each on one H100.", "the free atom in r²SCAN, in our DFT code (1 atoms): 40 s on 8 vCPUs (AMD EPYC).", "the free atom in r²SCAN+rVV10, in our DFT code (1 atoms): 37 s on 8 vCPUs (AMD EPYC).", "the free atom in PBEsol, in our DFT code (1 atoms): 19 s on 8 vCPUs (AMD EPYC).", "the free atom in HSE06, in our DFT code (1 atoms): 25 s on 8 vCPUs (AMD EPYC).", "the free atom in DD-PBE0, in our DFT code (1 atoms): 52 s on 8 vCPUs (AMD EPYC).", "the guest's own crystal, relaxed in r²SCAN, in our DFT code (1 atoms): 12 s on 8 vCPUs (AMD EPYC).", "the guest's own crystal, relaxed in r²SCAN+rVV10, in our DFT code (1 atoms): 15 s on 8 vCPUs (AMD EPYC).", "the guest's own crystal, relaxed in PBEsol, in our DFT code (1 atoms): 11 s on 8 vCPUs (AMD EPYC)."]}